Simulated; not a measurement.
{"material": "amorphous Mo₅₁Y₂₀Zr₁₇Al₁₂", "nominal_atomic_percent": {"Al": 12.0, "Mo": 51.0, "Y": 20.0, "Zr": 17.0}, "how_its_cells_were_made": "The learned potential PET-MAD-S 1.6 cooled 6 melts of about 100 atoms (starting temperature 2400 to 2700 K) at 26 to 30 K/ps, with its pressure corrected to DFT's, to 45% of their starting temperature, and then to 300 K in a few ps. VASP, in r²SCAN at one k-point, without spin, then relaxed each glass's atoms and volume at 0 K. So fast a quench leaves more disorder than a real glass has, and the composition may really crystallise or unmix.", "cell": "Number 1 of 6. One cell's values scatter about the glass's.", "atoms_in_the_cell": {"Al": 12, "Mo": 51, "Y": 20, "Zr": 17}, "structure": {"method": "A learned potential's quench, relaxed in r²SCAN by VASP.", "cubic_cell_side_angstrom": 12.633, "positions_angstrom": {"Al": [[6.71, 9.67, 8.65], [5.12, 7.55, 8.62], [9.3, 9.09, 12.35], [8.43, 3.4, 5.17], [12.07, 6.53, 5.68], [1.92, 8.83, 2.61], [10.95, 0.79, 11.27], [0.73, 11.16, 7.07], [3.84, 0.36, 2.81], [6.42, 11.73, 6.59], [3.28, 2.74, 5.73], [6.93, 4.9, 9.83]], "Mo": [[4.22, 7.6, 3.85], [7.43, 10.57, 11.1], [6.45, 0.29, 11.23], [9.91, 1.93, 7.24], [1.56, 5.46, 12.34], [1.63, 11.58, 2.99], [11.55, 7.09, 8.26], [11.49, 5.08, 12.28], [3.24, 3.12, 2.86], [8.63, 4.1, 7.77], [11.64, 12.57, 8.84], [7.08, 6.58, 1.77], [0.3, 11.84, 11.96], [8.08, 4.16, 2.37], [2.39, 9.62, 5.27], [0.21, 5.63, 10.06], [2.79, 6.06, 2.13], [12.63, 2.84, 12.09], [8.59, 4.79, 12.29], [6.84, 9.25, 0.67], [2.49, 10.93, 0.75], [8.93, 1.84, 2.84], [9.88, 2.63, 0.23], [10.92, 4.64, 7.1], [0.87, 8.42, 7.29], [0.95, 0.71, 9.98], [3.56, 1.39, 8.41], [9.27, 8.97, 9.51], [1.75, 7.18, 4.75], [3.99, 10.36, 3.49], [6.07, 4.45, 12.46], [10.71, 10.66, 10.82], [4.44, 8.85, 1.49], [3.81, 5.11, 4.74], [6.72, 8.28, 3.67], [7.2, 2.24, 0.66], [3.42, 7.18, 6.64], [3.41, 3.88, 0.13], [11.14, 9.81, 8.11], [4.78, 1.92, 0.81], [5.16, 4.75, 2.3], [10.77, 4.14, 1.92], [10.96, 12.29, 6.42], [5.32, 12.25, 9.03], [9.48, 6.71, 0.95], [0.8, 3.72, 1.66], [4.65, 6.77, 0.28], [2.01, 7.37, 9.19], [0.12, 12.36, 4.68], [1.5, 1.58, 3.79], [8.48, 0.68, 5.54]], "Y": [[3.38, 10.11, 8.23], [8.69, 12.0, 8.74], [11.97, 9.43, 4.77], [8.47, 2.33, 10.29], [1.95, 8.27, 12.23], [11.81, 0.91, 1.75], [12.38, 6.73, 2.24], [5.96, 2.25, 3.89], [8.05, 6.97, 7.52], [8.88, 12.12, 0.5], [8.78, 9.82, 6.01], [1.42, 5.05, 7.31], [3.49, 12.39, 5.76], [4.65, 9.45, 11.07], [9.47, 6.1, 4.25], [0.68, 1.74, 6.98], [11.88, 10.0, 1.27], [6.8, 11.48, 3.58], [6.49, 1.96, 7.29], [4.74, 4.58, 7.71]], "Zr": [[9.97, 12.05, 3.76], [11.14, 2.48, 4.61], [9.71, 5.84, 9.91], [5.39, 9.11, 6.01], [11.52, 3.09, 9.45], [2.13, 1.17, 0.64], [6.37, 5.66, 4.89], [1.02, 4.44, 4.29], [11.63, 7.96, 11.11], [5.1, 2.52, 10.43], [5.4, 11.73, 0.78], [2.14, 3.25, 10.12], [9.04, 8.94, 2.67], [0.83, 10.26, 9.92], [3.97, 5.8, 10.54], [3.39, 12.42, 10.95], [7.16, 7.37, 11.22]]}}, "density": {"method": "The volume that VASP's r²SCAN gave after the learned potential's quench.", "known_error": "Against 31 measured amorphous metals it was 3% high on average, and its root-mean-square error in a change was 9%.", "g_per_cm3": 7.04}, "resistivity": {"method": "Calculated by the Kubo–Greenwood formula, in r²SCAN without spin, by our plane-wave PAW DFT code, at 500 eV on a shifted 3×3×3 mesh. The formula's delta function is broadened to a half-width of 0.1 eV at 1/e of its height. The conductivity is averaged over the axes. The structure is VASP's relaxed one, with no thermal motion, so the temperature enters only by the Fermi function. Spin–orbit coupling, localisation beyond the cell, and a real sample's impurities, voids and surfaces are left out.", "known_error": "It narrowly missed our bar on 93 measured amorphous metals with under 40% of Mn, Fe and Co. It was about 10% low on average, and the root-mean-square error of the logarithm was 26% (32% among films), against 53% for one constant. By a split made afterwards, the 71 that are based on transition metals give 21% against 28%, with 83% of clearly different pairs in the right order, where our bar is 85%. All ten that measure over 300 µΩ cm came out at 0.4 to 0.7 of that. Only one of the 93 held nitrogen, and none was a boride or phosphide of an early transition metal.", "at_300_k_microohm_cm": 157.0, "at_other_broadenings_microohm_cm": {"0.05 eV": 163.0, "0.2 eV": 156.0, "0.4 eV": 151.0}, "notes_on_the_results": {"cautions": ["Among the checked alloys that were calculated at 100 to 200 µΩ cm, one constant did as well as this method (22%), so a small difference from another such alloy may not be real."]}}, "density_of_states": {"method": "Our sums over the same levels, in r²SCAN without spin, by our plane-wave PAW DFT code, each broadened by exp(−x²/s²) with s = 0.15 eV, and counting both spins.", "known_error": "It wasn't checked against measurements. A measured Sommerfeld coefficient is larger than the bare one, by the electrons' coupling to vibrations and spins.", "at_the_fermi_level_per_ev_and_atom": 0.84}, "run_times": ["r²SCAN ground state and Kubo–Greenwood sums in our DFT code (100 atoms): 308 s on 16 vCPUs (AMD EPYC)."]}